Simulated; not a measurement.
{"formula": "RbKIrF6", "space_group": "P312", "property": "a calculation that gave no result", "of": {"calculation": "magnetocrystalline anisotropy", "settings": {"functional": "r2SCAN", "self-consistent": false}}, "method": {"name": "magnetocrystalline anisotropy, for the crystal as relaxed in r²SCAN", "program": "dft"}, "notes": ["The remaining notes are on the crystal's structure and ground state.", "With spin–orbit coupling a gap in r²SCAN is usually too narrow, so it needn't be nearer the real one than the gap without.", "The magnetic orders were compared without spin–orbit coupling, which is strong on Ir, and can change which is lowest.", "r²SCAN can choose the wrong magnetic order, or give one to a crystal that really has none."], "caution": "The crystal's structure or ground state is in some doubt; see the notes after the results.", "structure": {"cell": {"a": 6.235, "c": 5.413}, "sites": [["Rb", "1a", 0, 0, 0], ["K", "1d", "1/3", "2/3", 0.5], ["Ir", "1f", "2/3", "1/3", 0.5], ["F", "6l", 0.4092, 0.0769, 0.7053]], "relaxed_in": "r²SCAN", "starting_structure": "a calculated one from the Alexandria database"}, "ground_state": {"method": "r²SCAN", "program": "dft", "energy_above_hull_meV_per_atom": 57, "magnetic_order": "antiferromagnetic", "kind_of_order_is_decided_in_this_method": false}, "notes_on_the_results": {"notes": ["The anisotropy is not settled, since second variation couldn't be solved, and self-consistent runs alone aren't made for an order of so low a symmetry. The finest k-mesh has 45 points, with a smearing of 0.05 eV.", "The remaining notes are on the crystal's structure and ground state.", "The magnetic order is undecided, since the lowest states are too close to rank with confidence.", "The gap depends on the order: in r²SCAN and on the same k-points, another state, with a net moment of 1.0 μB per formula unit, has a gap that is 0.08 eV narrower.", "Without a U, the gap in r²SCAN of a compound with moments on an open d shell can be several times too narrow.", "Spin–orbit coupling takes the ground state's largest spin moment from 0.53 to 0.30 μB."]}, "run_times": {"this_calculation": ["r²SCAN single point with force-theorem magnetic anisotropy, stopped by an error (18 atoms, 45 k-points, spin-polarised): 95 s on 16 vCPUs (Intel Xeon).", "r²SCAN single point (18 atoms, 45 k-points, spin-polarised): 22 s on 16 vCPUs (Intel Xeon).", "pymatgen, Ewald sums of magnetic dipoles: 1 s on 4 vCPUs (Intel Xeon).", "Together these used 31 vCPU-minutes."]}}